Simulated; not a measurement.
{"formula": "Na2B4O7", "space_group": "P-1", "property": "Bader charges", "method": {"name": "r²SCAN, with Bader's analysis of the density", "program": "our DFT code", "known_error": "In our tests on over 100 crystals, our DFT code's and VASP's mean charges of an element differed by 0.01 e in the median, and by about 0.3 e at most, in perchlorates, where our DFT code's match a calculation with all the electrons."}, "notes": ["A Bader charge is not an oxidation state: in a salt it's usually smaller, and in an alloy it also counts how the atoms share the space.", "Our own script averages the atoms' charges, and gives any maximum of the density on a bond between two like atoms of a non-metal or metalloid to those atoms.", "The remaining notes are on the crystal's structure and ground state.", "The gap in r²SCAN is typically 20 to 30% too narrow, by our tests."], "structure": {"cell": {"a": 6.704, "b": 9.591, "c": 13.264, "alpha": 104.31, "beta": 91.76, "gamma": 106.2}, "sites": [["Na", "2i", 0.0397, 0.3523, 0.3849], ["Na", "2i", 0.073, 0.3222, 0.876], ["Na", "2i", 0.1728, 0.8981, 0.5289], ["Na", "2i", 0.2117, 0.908, 0.0244], ["Na", "2i", 0.3663, 0.5959, 0.1985], ["Na", "2i", 0.4317, 0.6043, 0.7022], ["B", "2i", 0.0445, 0.6193, 0.3302], ["B", "2i", 0.0794, 0.6251, 0.8293], ["B", "2i", 0.1949, 0.2508, 0.0768], ["B", "2i", 0.2008, 0.8988, 0.3024], ["B", "2i", 0.2031, 0.0982, 0.2187], ["B", "2i", 0.2624, 0.2804, 0.5974], ["B", "2i", 0.2627, 0.8994, 0.7995], ["B", "2i", 0.2678, 0.1064, 0.7223], ["B", "2i", 0.3208, 0.1691, 0.4116], ["B", "2i", 0.3699, 0.1627, 0.9144], ["B", "2i", 0.3774, 0.6798, 0.4549], ["B", "2i", 0.4198, 0.6505, 0.9263], ["O", "2i", 0.0272, 0.3179, 0.0854], ["O", "2i", 0.0624, 0.4843, 0.2572], ["O", "2i", 0.1523, 0.7472, 0.2842], ["O", "2i", 0.158, 0.1254, 0.1278], ["O", "2i", 0.1634, 0.6396, 0.4343], ["O", "2i", 0.1664, 0.3866, 0.6541], ["O", "2i", 0.1734, 0.946, 0.2129], ["O", "2i", 0.1951, 0.2322, 0.4853], ["O", "2i", 0.195, 0.1862, 0.966], ["O", "2i", 0.2089, 0.7479, 0.7814], ["O", "2i", 0.2137, 0.9522, 0.7153], ["O", "2i", 0.2197, 0.139, 0.6332], ["O", "2i", 0.2328, 0.5613, 0.8707], ["O", "2i", 0.2746, 0.0024, 0.3954], ["O", "2i", 0.2762, 0.2044, 0.3113], ["O", "2i", 0.3602, 0.2084, 0.8139], ["O", "2i", 0.3664, 0.0008, 0.8898], ["O", "2i", 0.4037, 0.361, 0.1213], ["O", "2i", 0.4286, 0.7443, 0.0242], ["O", "2i", 0.454, 0.7617, 0.5557], ["O", "2i", 0.4952, 0.3575, 0.619]], "relaxed_in": "r²SCAN", "starting_structure": "a measured one from the Crystallography Open Database"}, "values": {"mean_charges_e": {"Na": 0.9, "B": 2.43, "O": -1.65}, "mean_basin_volumes_Å3": {"Na": 8.8, "B": 1.4, "O": 15.4}}, "ground_state": {"method": "r²SCAN", "program": "our DFT code", "energy_above_hull_meV_per_atom": 0, "magnetic_order": "none"}, "notes_on_the_results": {"notes": ["The remaining notes are on the crystal's structure and ground state.", "Another structure of this formula, a measured one (COD 1570775) in space group P-1 too but with its atoms arranged differently, lies 7 meV per atom above the crystal."]}, "run_times": {"this_property": ["Our DFT code, r²SCAN single point with Bader charges (78 atoms, 64 k-points): 2.2 min on 16 vCPUs (Intel Xeon)."]}}